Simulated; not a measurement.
{"step": "Ru(CH2CHCH2)2(cod)* → Ru(CH2CHCH2)(CH2CHCH)(cod)* + H*", "covered_by": "H*, 16 in the cell, or 10.1 a nm²", "abbreviations": {"cod": "1,5-cyclooctadiene, C8H12"}, "face": "Ru(0001)", "about": "Part of a network of reactions for the thermal atomic layer deposition of Ru on itself. The slab was cut from the crystal at rev-vdW-DF2's lattice (a = 2.711, c = 4.276 Å), and is 6.4 Å thick, with its lowest 50% of atoms held. In rev-vdW-DF2's tests of this slab with Cl, CO and an adatom, a finer k-mesh than the energies' moved an energy of adsorption by up to 0.01 eV (0.5%), a wider cell (where the site was the same) by 0.01 eV (0.6%), and more held layers by 0.07 eV (3.3%), where the percentages are of those energies' mean size.", "method": "Plane-wave PAW DFT in our DFT code. rev-vdW-DF2 made the structures and vibrations, from starts that learned potentials proposed, and r²SCAN+rVV10, optB88-vdW and RPBE are single points on those structures. optB88-vdW is close kin to rev-vdW-DF2, so their agreement shows little. RPBE has no dispersion, so it binds large fragments too weakly, to the slab and to each other. A star marks what is adsorbed. Energies are electronic, with no zero-point energy unless they say so. PET-MAD ran with D3 dispersion. The slab is Ru100, with its lowest 50 atoms held, in a cell of 1.59 nm² by 27.5 Å, with a dipole correction. Its k-mesh is 2×2 shifted for structures and 3×3 shifted for energies, which are extrapolated from a Gaussian smearing of 0.2 eV. Each energy had a search for lower electronic states. rev-vdW-DF2's also tested for a magnet, and the other methods have spin only where it found one. In a bond or a structure the slab's atoms are marked (s) and the layer's (l), and z is from the slab's highest atom under the layer alone. Atoms count as bonded within 1.22 times the sum of their covalent radii plus 0.1 Å, and hollows of different stacking aren't told apart. Wavenumbers are with the slab held still, so by the reduced mass the stretch of a bond to one of its atoms is too low, by up to about half where that atom is much the lighter. The layer is held still too, so the stretch of a heavy atom's bond to one of its light atoms can be several times too low. The layer's copies are spectators, and whatever the equation names is added to them. Every structure has that same count, which stay whole on the slab but are arranged anew, and its energy is taken against the layer alone, as its own search arranged it, which needn't be the lowest way. What is added can squeeze the spectators into the rest of a small cell, which can cost more than on a wide face at this coverage. Only a metal atom that is added, bare or in a complex, may bond to spectators, and not if one of its ligands is their like. Any other bond to one counts as another species, and so as another step. Whether such a layer would form, or last at a process's temperature, isn't tested here. Each reactant and product is at its lowest found, in a cell of its own with the whole layer. But Ru(CH2CHCH2)2(cod)* was sought by landing the free molecule, so a lower form may lie behind a barrier. A path may pass through such a form, and the values still count from the given one.", "the_layer_alone_in_rev-vdW-DF2": {"copies_by_their_bonds": {"H to 3 Ru": 16}}, "search": "The learned potential PET-MAD began 18 scans and 40 guesses with the bonds half made, tried tops in 64 further arrangements of the spectators, and refined the lowest. DFT tried 3 of its lowest paths, and a lower one may exist. Moves between sites, of the spectators too, are taken to be faster than the step.", "known_errors": ["Against 15 barriers of small molecules on Ru, Rh, Ir and NiAl, derived from measurements (three are those of functionals that match molecular beams, one of them RPBE), the mean absolute error was 0.41 eV (46% of the mean size) in rev-vdW-DF2, 0.50 (55%) in r²SCAN+rVV10, 0.35 (39%) in optB88-vdW and 0.16 (18%) in RPBE. On average rev-vdW-DF2 put the 7 from the gas 0.56 eV (77%) too low, the 5 splittings on the surface 0.29 eV (31%) too low and the 3 recombinations 0.28 eV (22%) too high. In rev-vdW-DF2, 29 differences between them of over 0.2 eV (0.87 on average) were 58% off, and 86% had the right sign. So rev-vdW-DF2 missed our pass mark (0.2 eV and 25%, with differences under 50% off and 85% right in sign). RPBE met it. Trends between faces are barely tested. No measured case had a halogen, a precursor or a large ligand, or was on Mo or a silicide.", "In all 26 whole reactions that were checked against tabulated enthalpies (of metal halides, carbonyls and RuO₄), all four methods put the way from the gaseous precursor to the film too far uphill, by a mean 1.6 to 1.9 eV a molecule (47% to 57% of the mean size). Their spread doesn't show this error, and how it's shared among the steps is unknown.", "That check is of clean faces. Among spectators only two values were checked, water's binding among O on Ru and CO's barrier to burning among O on Rh (with 0.44 of a layer, against the measured 0.5), and the mean absolute error was 0.18 eV (20% of the mean size) in rev-vdW-DF2, 0.33 (37%) in r²SCAN+rVV10, 0.18 (21%) in optB88-vdW and 0.27 (30%) in RPBE. These are too few for a pass.", "A lower arrangement may exist. A fragment that is no step's reactant has seldom had such a start.", "Of 161 random states and tops on covered faces, a search twice as long from another seed found one lower by over 0.1 eV for 29 (18%), by 1.12 eV at most, and only a higher one for 25. It found one for 1 of the 2 that had none.", "In 14 random cases with no spin in the narrower cells, VASP's r²SCAN+rVV10 gave the saddles' heights over their two ends within 0.008 eV of this program's on average (1.0% of their mean size), and 0.04 eV at worst."], "outcome": "The top is a saddle that was converged on DFT's forces, with a negative curvature along its mode. DFT relaxations from its two sides gave the structures before and after it. Those could stop at 0.05 eV/Å, so either may be a shelf and no true minimum.", "top_above_the_reactants_eV": {"covered": {"rev-vdW-DF2": 0.3, "r²SCAN+rVV10": 0.29, "optB88-vdW": 0.49, "RPBE": 0.76, "range": "0.47 eV, 102% of their mean size (0.20 eV without RPBE)"}, "clean": {"rev-vdW-DF2": 0.21, "r²SCAN+rVV10": 0.23, "optB88-vdW": 0.25, "RPBE": 0.24}}, "top_above_the_free_molecule_eV": {"covered": {"rev-vdW-DF2": -0.96, "r²SCAN+rVV10": -1.33, "optB88-vdW": -0.84, "RPBE": 1.33, "range": "2.66 eV, 239% of their mean size (0.49 eV without RPBE)", "signs": "differ, but only by RPBE's"}, "clean": {"rev-vdW-DF2": -1.26, "r²SCAN+rVV10": -1.66, "optB88-vdW": -1.2, "RPBE": 0.72}}, "rise_of_the_top_from_the_clean_face_eV": {"rev-vdW-DF2": 0.31, "r²SCAN+rVV10": 0.32, "optB88-vdW": 0.36, "RPBE": 0.61, "range": "0.30 eV, 75% of their mean size (0.05 eV without RPBE)", "signs": "agree"}, "rates": {"about": "By transition-state theory, at kT/h over the highest in free energy of the top and the two sides, with no tunnelling, diffusion or count of equivalent paths. Where two fragments meet, a constant is per site, and is to be multiplied by both coverages. The adsorbate's atoms vibrate harmonically on a rigid slab, with imaginary modes and those under 50 cm⁻¹ raised to that, which understates the entropy of what is loosely bound. They leave out the layer's own vibrations and the entropy of its arrangements. The products apart have no energy here, so no rise to them is counted.", "°C": [200, 300, 400], "forward": {"rev-vdW-DF2_zero_point_change_to_the_top_eV": -0.25, "rev-vdW-DF2_prefactor_over_the_top_at_300_°C_per_s": "1.0e+12", "log10_rate_constant_per_s": {"rev-vdW-DF2": [11.5, 11.6, 11.7], "r²SCAN+rVV10": [11.5, 11.6, 11.7], "optB88-vdW": [9.4, 9.9, 10.2], "RPBE": [6.5, 7.5, 8.2], "range": [5.0, 4.1, 3.5], "range_without_RPBE": [2.1, 1.7, 1.5]}}, "from_the_gas": {"about": "Of an ideal gas that is trapped at every collision, and then either leaves or takes this step, on 15 sites a nm². It assumes a free way to where the path begins, which may be a ready hole in the layer, so the real chance may be orders of magnitude lower.", "collisions_per_site_and_s_at_10_Pa": [4700.0, 4300.0, 4000.0], "log10_chance_per_collision_if_the_way_in_is_free": {"rev-vdW-DF2": [0.0, 0.0, 0.0], "r²SCAN+rVV10": [0.0, 0.0, 0.0], "optB88-vdW": [0.0, 0.0, 0.0], "RPBE": [-16.9, -14.7, -13.2], "range": [16.9, 14.7, 13.2], "range_without_RPBE": [0.0, 0.0, 0.0]}}}, "in_rev-vdW-DF2": {"apart": {"Ru(CH2CHCH2)2(cod)*": "C to 1 Ru (×2)", "H*": "H to 3 Ru"}, "along_the_path": {"before": {"eV_against_the_top_on_the_structures_mesh": -0.17, "parting_C10–H12_Å": 1.19, "bonded": "C to 3 Ru; H to 1 Ru (×2); C to 1 Ru; C to 2 Ru"}, "top": {"eV_against_the_top_on_the_structures_mesh": 0.0, "parting_C10–H12_Å": 1.51, "bonded": "C to 3 Ru; H to 1 Ru (×2); C to 1 Ru; C to 2 Ru"}, "after": {"eV_against_the_top_on_the_structures_mesh": -0.53, "parting_C10–H12_Å": 2.44, "bonded": "C to 3 Ru (×2); H to 1 Ru (×3); C to 1 Ru"}}, "at_the_top": {"bonds_to_the_slab_Å": {"C10–Ru(s)": [2.12, 2.27, 2.31], "H11–Ru(s)": [1.97], "C13–Ru(s)": [2.28], "C15–Ru(s)": [2.23, 2.35], "H16–Ru(s)": [1.98]}, "own_bonds_Å": {"Ru1–C2": 2.25, "Ru1–C5": 2.2, "C2–C5": 1.41, "Ru1–C7": 2.24, "C5–C7": 1.41, "Ru1–C10": 2.33, "C10–H11": 1.15, "Ru1–H12": 1.76, "Ru1–C13": 2.37, "C10–C13": 1.48, "C13–C15": 1.48, "Ru1–C18": 2.2, "Ru1–C20": 2.2, "C18–C20": 1.41, "C20–C22": 1.51, "C22–C25": 1.54, "Ru1–C28": 2.21, "C25–C28": 1.52, "Ru1–C30": 2.2, "C28–C30": 1.42, "C30–C32": 1.51, "C18–C35": 1.52, "C32–C35": 1.54}, "bader_charge_e": -0.38, "bader_charges_e": {"Ru1": 0.69, "C2": -0.1, "C5": -0.08, "C7": -0.14, "C10": -0.37, "C13": -0.14, "C15": -0.25, "C18": -0.15, "C20": -0.09, "C22": 0.06, "C25": 0.05, "C28": -0.1, "C30": -0.1, "C32": 0.05, "C35": 0.04}, "work_function_eV": {"the_layer_alone": 5.28, "with_it": 4.25}, "wavenumbers_cm-1": "397i 35 42 60 81 96 119 158 170 191 199 207 221 250 273 281 301 312 323 334 349 362 379 390 400 426 472 479 503 546 551 579 660 680 683 687 769 771 774 797 810 817 821 849 852 875 885 905 915 928 951 956 961 971 983 997 1006 1009 1025 1043 1055 1078 1120 1139 1160 1169 1193 1195 1207 1214 1222 1225 1259 1277 1282 1297 1306 1316 1331 1340 1350 1393 1423 1429 1439 1449 1454 1463 1466 1492 2464 2517 2747 2893 2893 2902 2927 2947 2955 2962 2974 2984 2989 3000 3013 3015 3034 3036 3059 3096 3118", "to_the_nearest_spectators_Å": ["H6–H(l) 2.53", "H21–H(l) 2.62", "H19–H(l) 2.79"], "structure_Å": "Ru1 0.00 0.00 3.66; C2 -0.66 -2.04 4.35; H3 -0.44 -2.09 5.41; H4 -0.34 -2.90 3.76; C5 -1.77 -1.29 3.88; H6 -2.22 -1.58 2.92; C7 -2.09 -0.04 4.45; H8 -2.02 0.12 5.53; H9 -2.86 0.56 3.96; C10 -0.92 0.51 1.58; H11 -1.94 0.05 1.84; H12 0.04 -0.59 2.00; C13 -0.72 1.79 2.27; H14 -1.55 2.22 2.84; C15 0.30 2.73 1.75; H16 1.37 2.35 1.87; H17 0.26 3.73 2.22; C18 2.12 0.35 3.18; H19 2.20 0.44 2.07; C20 1.97 -0.97 3.65; H21 1.97 -1.77 2.89; C22 2.41 -1.42 5.02; H23 3.51 -1.52 5.05; H24 2.01 -2.42 5.21; C25 1.92 -0.46 6.13; H26 1.78 -1.01 7.06; H27 2.69 0.31 6.34; C28 0.61 0.23 5.76; H29 -0.24 -0.05 6.39; C30 0.54 1.51 5.16; H31 -0.35 2.12 5.37; C32 1.77 2.30 4.77; H33 2.26 2.71 5.68; H34 1.45 3.18 4.18; C35 2.78 1.48 3.95; H36 3.30 2.14 3.23; H37 3.58 1.07 4.59; Ru(s) -2.41 -0.17 -0.06; Ru(s) 0.33 -0.22 0.02; Ru(s) -1.03 2.18 0.05; Ru(s) 1.68 2.19 -0.07; H(l) -2.40 -3.26 1.04; H(l) 3.02 -3.29 1.04; H(l) 4.37 -0.96 1.04"}}, "notes": ["In RPBE the reactant lies above the free molecule at this structure, so barriers and rates from that state mean little there."], "doubts": ["The barrier to getting through the layer from the gas has no estimate here, and may be what limits this step.", "Some of these results are doubtful; see the notes after them."], "notes_on_the_results": {"doubts": ["On PET-MAD 13 of 112 starts of Ru(CH2CHCH2)2(cod)* on the clean face broke up, so it may split as it lands. Its state is only the lowest that stayed whole."]}, "run_times": ["a search for a fragment's layers with the learned potential PET-MAD (138 atoms): 2,236 s on 16 vCPUs (AMD EPYC).", "anneals by molecular dynamics, and relaxations with a learned potential, and not DFT (116 atoms): 110 s on one shared H100.", "relaxations with a learned potential, and not DFT (116 atoms): 1 s on one shared H100.", "rev-vdW-DF2 relaxation of a slab in our DFT code, 5 runs (116 atoms): 65 to 153 s each on 16 vCPUs (AMD EPYC, Intel Xeon).", "rev-vdW-DF2 single point on a slab in our DFT code, with a search for lower electronic states, 4 runs (116 to 153 atoms): 39 to 1,007 s each on 16 vCPUs (AMD EPYC).", "a search for a fragment's poses with the learned potential PET-MAD (137 atoms): 1,658 s on 16 vCPUs (Intel Xeon).", "a search for a step's saddles with the learned potential PET-MAD, 2 runs (137 to 153 atoms): 1,523 to 1,825 s each on 16 vCPUs (AMD EPYC, Intel Xeon).", "a search for a fragment's poses among spectators with the learned potential PET-MAD (153 atoms): 697 s on 16 vCPUs (Intel Xeon).", "rev-vdW-DF2 search for a saddle and its ends in our DFT code, with the learned potential PET-MAD choosing the steps (153 atoms): 1,756 s on 16 vCPUs (AMD EPYC).", "r²SCAN+rVV10 single point on a slab in our DFT code, with a search for lower electronic states, 2 runs (116 to 153 atoms): 326 to 1,412 s each on 16 vCPUs (AMD EPYC, Intel Xeon).", "optB88-vdW single point on a slab in our DFT code, with a search for lower electronic states, 2 runs (116 to 153 atoms): 128 to 413 s each on 16 vCPUs (AMD EPYC, Intel Xeon).", "RPBE single point on a slab in our DFT code, with a search for lower electronic states, 2 runs (116 to 153 atoms): 71 to 317 s each on 16 vCPUs (AMD EPYC, Intel Xeon).", "rev-vdW-DF2 force constants of an adsorbate by finite differences in our DFT code, 7 runs (153 atoms): 1,020 to 1,849 s each on 16 vCPUs (AMD EPYC)."]}